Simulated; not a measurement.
{"conductor": "NbAs (TaAs type)", "space_group": "I4_1md (109)", "shape": "a free-standing (100) film", "atoms_in_the_bare_cut's_repeat": "Nb20As20", "nominal_thickness_nm_at_r²SCAN's_lattice": 1.73, "series": ["The (100) films of NbAs (TaAs type)", "Conductors' bare films of about 1.8 nm in thickness"], "about": "The ballistic conductance counts the channels that are open along the current, with the atoms at rest. It's the most that this perfect periodic structure could pass, with ideal contacts, and isn't a resistivity: a real line conducts far less once it's longer than a mean free path, and roughness can scatter its surface's states most.", "method": "Plane-wave PAW DFT in VASP, in r²SCAN, PBEsol, RPBE and PBEsol+SOC, at 450 eV, with the datasets As and Nb_pv, about 15 Å of vacuum and no dipole correction. The structure is r²SCAN's, and in PBEsol and RPBE it's scaled evenly to that method's own bulk volume, without being relaxed again. PBEsol+SOC adds spin–orbit coupling to PBEsol's converged potential, without further self-consistency. The self-consistent run, which gives the work function, has a Gaussian smearing of 0.06 eV, and k-points that span 60 Å or more. In its fixed potential we took the bands and their slopes at 85 k-points in r²SCAN. Our own script then continued each level linearly across its cell of that mesh, found the chemical potential at 300 K, and averaged the number of open channels over the electrons' energies. The bulk's values are calculated likewise, along the same direction, with our tests' finer mesh and shorter step, which may still leave them a few per cent too high. The nominal thickness is that of a layer that holds the conductor's atoms at the bulk's mean volume for an atom. The excess energy is at 0 K, over as much of the bulk crystal as its atoms make. 1 fΩ m² is 10⁻¹⁵ Ω m², and one quantum is 77.5 µS.", "structure_found_by": "It's a flat cut through the crystal. It keeps r²SCAN's bulk lattice along its plane, in the shortest repeat. PBEsol relaxed all its atoms, both as cut and from a shaken start with no symmetry. The shaken one ended no lower, to within 11 meV, so r²SCAN then relaxed the other. Longer repeats and other packings weren't searched, so it needn't be the lowest form, and a real film might reconstruct or break up. r²SCAN's relaxation has 0.1 eV of smearing, and k-points that span 40 Å or more. With those it also tried a start with parallel moments and one with mixed signs. The cell is 0.015 eV lower with moments, so it was relaxed again with them, and the other methods start from those. Each method's final run also started from larger moments, whose state is taken, with no further relaxation, if it's over 3 meV lower. Another magnetic order may be lower still.", "tests": "Our sums gave free electrons' exact conductance within 1% in one, two and three dimensions, but they can miscount at a node or a small gap, usually upwards, unless the mesh there is very fine. Several metals' bulk conductances are within about 1% of those that a second code, our DFT code, gave by another method, and CoSi's and CuAl2's within 3%. A finer mesh moved most tested bulks' by at most about 1%. In seven films, of Cu, Ru, Mo, NiAl, MoP, CoSi and NbAs, a cutoff of 600 eV, 5 Å more vacuum, denser k-points or a finer mesh for the bands moved r²SCAN's conductance by at most 1.1%, its excess energy by 0.4% and its work function by 0.03 eV (0.7%). ", "lab_check": "The conductance hasn't been checked against measurements. The work functions missed our check, on 24 clean faces of ten elements, in films of 1.5 nm or more, against Derry, Kern and Worth's recommended values (as arXiv:1902.07811 quotes them). On average r²SCAN's were 0.28 eV (5.9%) off, PBEsol's 0.20 eV (4.2%) and RPBE's 0.41 eV (8.7%), mostly too low, where our mark was 5%. Their changes between faces were 38 to 43% off, against a mark of 35%, though about 89% had the right sign.", "doubts": ["Some of these results are doubtful; see the notes after them."], "results": {"r²SCAN": {"ballistic_conductance_along": {"[010]": {"in_quanta_of_2e2_over_h_per_nm_of_width": 3.15, "per_area_of_the_cross_section_per_fOhm_m2": 0.141, "the_bulk's_per_fOhm_m2": 0.0468, "over_the_bulk's": 3.01, "quanta_with_the_chemical_potential_shifted_by_eV": {"-0.2": 6.59, "-0.1": 4.38, "+0.1": 3.32, "+0.2": 3.85}, "percent_in_the_up_spin": 47, "conductivity_over_the_bulk's_if_all_states_had_one_lifetime": 1.27}, "[001]": {"in_quanta_of_2e2_over_h_per_nm_of_width": 2.2, "per_area_of_the_cross_section_per_fOhm_m2": 0.0984, "the_bulk's_per_fOhm_m2": 0.021, "over_the_bulk's": 4.68, "quanta_with_the_chemical_potential_shifted_by_eV": {"-0.2": 2.86, "-0.1": 2.22, "+0.1": 2.31, "+0.2": 2.62}, "percent_in_the_up_spin": 67, "conductivity_over_the_bulk's_if_all_states_had_one_lifetime": 3.28}}, "density_of_states_at_the_chemical_potential_per_eV_and_atom_of_the_conductor": 0.293, "the_bulk's_density_of_states": 0.0445, "work_function_eV": 4.63, "excess_energy_eV_per_atom": 0.302, "excess_energy_per_nominal_surface_J_m2": 2.36, "moments_in_the_atoms'_spheres_muB": {"least": -0.2, "most": 0.56, "sum": 0.84}}, "PBEsol": {"lengths_scaled_by": 0.9915, "ballistic_conductance_along": {"[010]": {"in_quanta_of_2e2_over_h_per_nm_of_width": 4.12, "per_area_of_the_cross_section_per_fOhm_m2": 0.186, "the_bulk's_per_fOhm_m2": 0.0501, "over_the_bulk's": 3.7, "quanta_with_the_chemical_potential_shifted_by_eV": {"-0.2": 7.39, "-0.1": 6.26, "+0.1": 4.22, "+0.2": 4.21}, "conductivity_over_the_bulk's_if_all_states_had_one_lifetime": 1.51}, "[001]": {"in_quanta_of_2e2_over_h_per_nm_of_width": 2.48, "per_area_of_the_cross_section_per_fOhm_m2": 0.112, "the_bulk's_per_fOhm_m2": 0.0226, "over_the_bulk's": 4.94, "quanta_with_the_chemical_potential_shifted_by_eV": {"-0.2": 2.65, "-0.1": 2.05, "+0.1": 3.51, "+0.2": 3.79}, "conductivity_over_the_bulk's_if_all_states_had_one_lifetime": 3.29}}, "density_of_states_at_the_chemical_potential_per_eV_and_atom_of_the_conductor": 0.393, "the_bulk's_density_of_states": 0.0483, "work_function_eV": 4.61, "excess_energy_eV_per_atom": 0.318, "excess_energy_per_nominal_surface_J_m2": 2.53, "moments_in_the_atoms'_spheres_muB": "none"}, "RPBE": {"lengths_scaled_by": 1.0074, "ballistic_conductance_along": {"[010]": {"in_quanta_of_2e2_over_h_per_nm_of_width": 3.45, "per_area_of_the_cross_section_per_fOhm_m2": 0.153, "the_bulk's_per_fOhm_m2": 0.0495, "over_the_bulk's": 3.09, "quanta_with_the_chemical_potential_shifted_by_eV": {"-0.2": 6.87, "-0.1": 5.48, "+0.1": 4.11, "+0.2": 4.25}, "percent_in_the_up_spin": 42, "conductivity_over_the_bulk's_if_all_states_had_one_lifetime": 1.19}, "[001]": {"in_quanta_of_2e2_over_h_per_nm_of_width": 2.33, "per_area_of_the_cross_section_per_fOhm_m2": 0.103, "the_bulk's_per_fOhm_m2": 0.0224, "over_the_bulk's": 4.61, "quanta_with_the_chemical_potential_shifted_by_eV": {"-0.2": 2.88, "-0.1": 2.11, "+0.1": 3.21, "+0.2": 3.38}, "percent_in_the_up_spin": 59, "conductivity_over_the_bulk's_if_all_states_had_one_lifetime": 3.01}}, "density_of_states_at_the_chemical_potential_per_eV_and_atom_of_the_conductor": 0.407, "the_bulk's_density_of_states": 0.0529, "work_function_eV": 4.38, "excess_energy_eV_per_atom": 0.262, "excess_energy_per_nominal_surface_J_m2": 2.02, "moments_in_the_atoms'_spheres_muB": {"least": -0.06, "most": 0.33, "sum": 0.66}}, "PBEsol+SOC": {"lengths_scaled_by": 0.9915, "ballistic_conductance_along": {"[010]": {"in_quanta_of_2e2_over_h_per_nm_of_width": 3.97, "per_area_of_the_cross_section_per_fOhm_m2": 0.179, "the_bulk's_per_fOhm_m2": 0.0419, "over_the_bulk's": 4.26, "quanta_with_the_chemical_potential_shifted_by_eV": {"-0.2": 7.04, "-0.1": 6.0, "+0.1": 4.01, "+0.2": 4.07}, "conductivity_over_the_bulk's_if_all_states_had_one_lifetime": 1.74}, "[001]": {"in_quanta_of_2e2_over_h_per_nm_of_width": 2.34, "per_area_of_the_cross_section_per_fOhm_m2": 0.105, "the_bulk's_per_fOhm_m2": 0.0199, "over_the_bulk's": 5.29, "quanta_with_the_chemical_potential_shifted_by_eV": {"-0.2": 2.19, "-0.1": 1.88, "+0.1": 3.34, "+0.2": 3.6}, "conductivity_over_the_bulk's_if_all_states_had_one_lifetime": 3.75}}, "density_of_states_at_the_chemical_potential_per_eV_and_atom_of_the_conductor": 0.401, "the_bulk's_density_of_states": 0.0473}}, "agreement_on_the_conductance_per_area": {"[010]": {"range_across_methods_as_percent_of_their_mean": 27, "it_is": "above the bulk's in every method"}, "[001]": {"range_across_methods_as_percent_of_their_mean": 13, "it_is": "above the bulk's in every method"}}, "inside_the_film": {"about": "In r²SCAN. The shares of the conductance along [010] weigh each state by its projections on the atoms' spheres, which favour d orbitals.", "layers": 10, "spacings_of_the_top_layers_in_the_bulk_and_here_A": [[1.735, 1.667], [1.735, 1.77], [1.735, 1.724]], "percent_of_the_conductance_by_layer_from_the_top": [["Nb2As2", 19.3], ["Nb2As2", 10.2], ["Nb2As2", 8.9], ["Nb2As2", 5.6], ["Nb2As2", 6.0], ["Nb2As2", 6.0], ["Nb2As2", 5.7], ["Nb2As2", 8.9], ["Nb2As2", 10.2], ["Nb2As2", 19.3]]}, "structure_in_r²SCAN": {"repeat_A": [[3.4692, 0.0, 0.0], [0.0, 11.7848, 0.0]], "currents'_directions": {"[010]": [1.0, 0.0, 0.0], "[001]": [0.0, -1.0, 0.0]}, "atoms_A": [["As", 0.0, 9.879, 7.449], ["As", 1.735, 1.173, 7.444], ["Nb", 0.0, 3.101, 7.623], ["Nb", 1.735, 5.546, 7.595], ["As", 1.735, 3.857, 9.393], ["As", 0.0, 6.822, 9.136], ["Nb", 1.735, 8.895, 9.15], ["Nb", 0.0, 0.032, 9.1], ["As", 0.0, 9.837, 10.906], ["As", 1.735, 0.93, 10.931], ["Nb", 0.0, 2.906, 11.055], ["Nb", 1.735, 5.92, 10.966], ["As", 1.735, 3.942, 12.736], ["As", 0.0, 6.886, 12.697], ["Nb", 1.735, 8.864, 12.652], ["Nb", 0.0, 0.007, 12.669], ["As", 0.0, 9.823, 14.409], ["As", 1.735, 0.985, 14.415], ["Nb", 0.0, 2.96, 14.467], ["Nb", 1.735, 5.918, 14.453], ["As", 1.735, 3.931, 16.191], ["As", 0.0, 6.877, 16.185], ["Nb", 1.735, 8.853, 16.133], ["Nb", 0.0, 0.025, 16.147], ["As", 0.0, 9.835, 17.864], ["As", 1.735, 0.994, 17.903], ["Nb", 0.0, 2.972, 17.948], ["Nb", 1.735, 5.899, 17.931], ["As", 1.735, 3.945, 19.694], ["As", 0.0, 6.823, 19.669], ["Nb", 1.735, 8.799, 19.545], ["Nb", 0.0, 0.028, 19.634], ["As", 0.0, 9.75, 21.207], ["As", 1.735, 0.93, 21.464], ["Nb", 0.0, 3.003, 21.45], ["Nb", 1.735, 5.924, 21.5], ["As", 1.735, 3.986, 23.151], ["As", 0.0, 7.065, 23.156], ["Nb", 1.735, 8.994, 22.977], ["Nb", 0.0, -0.346, 23.005]], "their_moments_muB": [0.0, 0.01, -0.2, 0.58, -0.01, -0.01, 0.02, 0.03, 0.0, 0.0, 0.05, 0.01, 0.0, 0.0, -0.01, 0.0, 0.0, 0.0, 0.01, 0.0, 0.0, 0.0, 0.01, 0.0, 0.0, 0.0, -0.01, 0.0, 0.0, 0.0, 0.05, 0.01, -0.01, -0.01, 0.02, 0.03, 0.0, 0.01, -0.2, 0.58]}, "notes_on_the_results": {"doubts": ["It has moments in r²SCAN, unlike the bulk in these runs. r²SCAN tends to overestimate a metal's moments, so they may be too large or spurious.", "The methods differ by over half on the largest moment, which is part of their spread.", "In PBEsol, RPBE and PBEsol+SOC the conductance changes by over half within 0.1 eV of the chemical potential, so a small error in the levels would move it much."]}, "run_times": ["r²SCAN relaxation of a bulk crystal, in VASP, 2 runs (4 atoms): 49 to 277 s each on 16 vCPUs (AMD EPYC).", "r²SCAN bands of a bulk crystal, in VASP (4 atoms): 8,225 s on 32 vCPUs (AMD EPYC).", "PBEsol relaxation of a bulk crystal, in VASP, 2 runs (4 atoms): 22 to 97 s each on 16 vCPUs (AMD EPYC, Intel Xeon).", "PBEsol bands of a bulk crystal, in VASP (4 atoms): 2,937 s on 32 vCPUs (AMD EPYC).", "RPBE relaxation of a bulk crystal, in VASP, 2 runs (4 atoms): 27 to 112 s each on 16 vCPUs (AMD EPYC, Intel Xeon).", "RPBE bands of a bulk crystal, in VASP (4 atoms): 5,113 s on 32 vCPUs (AMD EPYC).", "PBEsol bands with spin–orbit coupling of a bulk crystal, in VASP (4 atoms): 16,429 s on 32 vCPUs (AMD EPYC).", "PBEsol relaxation of a film, in VASP, 2 runs (40 atoms): 4,492 to 8,913 s each on 32 vCPUs (AMD EPYC).", "r²SCAN relaxation of a film, in VASP, 2 runs (40 atoms): 9,999 to 10,696 s each on 32 vCPUs (AMD EPYC, Intel Xeon).", "r²SCAN single point of a film, in VASP, 3 runs (40 atoms): 6,062 to 21,612 s each on 32 vCPUs (AMD EPYC, Intel Xeon).", "r²SCAN relaxation of a film, in VASP, which ended unfinished (40 atoms): 12,264 s on 32 vCPUs (Intel Xeon).", "r²SCAN bands of a film, in VASP (40 atoms): 20,708 s on 32 vCPUs (AMD EPYC).", "r²SCAN single point of a bulk crystal, in VASP (4 atoms): 173 s on 16 vCPUs (Intel Xeon).", "PBEsol bands of a film, in VASP (40 atoms): 13,812 s on 32 vCPUs (Intel Xeon).", "PBEsol single point of a film, in VASP (40 atoms): 2,487 s on 32 vCPUs (AMD EPYC).", "PBEsol single point of a bulk crystal, in VASP (4 atoms): 72 s on 16 vCPUs (AMD EPYC).", "RPBE bands of a film, in VASP (40 atoms): 8,832 s on 32 vCPUs (Intel Xeon).", "RPBE single point of a film, in VASP (40 atoms): 2,611 s on 32 vCPUs (AMD EPYC).", "RPBE single point of a bulk crystal, in VASP (4 atoms): 56 s on 16 vCPUs (Intel Xeon).", "PBEsol bands with spin–orbit coupling of a film, in VASP (40 atoms): 18,627 s on 32 vCPUs (Intel Xeon)."]}